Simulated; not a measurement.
{"formula": "Ba2Si3", "space_group": "Cmcm", "property": "optical response and colour of a metal", "method": {"name": "r²SCAN", "program": "dft", "known_error": "In our tests on 21 metals, its reflectance near 633 nm missed the measured one by 4 percentage points in the median, but by 19 to 28 in copper, TiN and AuAl₂, and in an earlier test by 38 in VN."}, "notes": ["The spectrum is that of independent particles, without local fields or spin–orbit coupling. The free electrons' damping isn't calculated, but taken as 0.1 eV. The transitions between bands are smeared by 0.1 eV, and their lifetimes, which would smooth peaks and dips, are left out.", "A reflectance is a flat surface's at normal incidence, and the colour is that of its mirror reflection in daylight. They and ε are means over polarisations. The film is free-standing and has that mean ε, and the sunlight is AM1.5G. The sphere is far smaller than the wavelength, and a value for a range is a mean over photon energy. The dip is the lowest clear local minimum from 390 to 750 nm, and its place is only rough.", "The lowest plasmon is taken as the first energy at which ε₁ rises through zero with an ε₂ under 2, or under 5 if that zero is sharp. The strongest peak of energy loss can lie far higher. Over 8 eV ε₁ often grazes zero, so the plasmon can be many eV wide, and another zero could have counted. Its energy hasn't been tested against measurement."], "values": {"unscreened_plasma_energy_of_free_electrons_eV": 3.14, "least_unscreened_plasma_energy_over_polarisations_eV": 1.24, "polarisation_of_plasmon_and_onset": "along c", "lowest_plasmon_eV": 11.38, "interband_onset_eV": null, "reflectance_percent": {"450 nm": 41, "550 nm": 31, "633 nm": 28, "650 nm": 29}, "permittivity_at_633_nm": {"ε1": 4.0, "ε2": 5.2}, "dip_in_reflectance": {"wavelength_nm": 610, "reflectance_percent": 27}, "interband_ε2": {"0.5 eV": 37, "0.75 eV": 33, "1 eV": 29, "1.25 eV": 15, "1.5 eV": 7.4, "2 eV": 5.1, "3 eV": 14, "5 eV": 7.6}, "colour_CIELAB": {"L*": 62, "a*": 0, "b*": -12, "C*": 12}, "sunlight_absorbed_by_an_opaque_piece_percent": 53, "daylight_through_a_10_nm_film_percent": 49, "width_of_hyperbolic_range_eV": 0.0, "absorption_of_a_small_sphere_in_water_um2_per_um3": {"400 to 700 nm": 13, "700 to 1350 nm": 12}, "mean_interband_ε2_from_800_to_2500_nm": 24}, "structure": {"cell": {"a": 5.125, "b": 26.186, "c": 4.101}, "sites": [["Ba", "4c", 0, 0.0693, 0.25], ["Ba", "4c", 0, 0.7989, 0.25], ["Si", "4c", 0, 0.3862, 0.25], ["Si", "4c", 0, 0.4776, 0.25], ["Si", "4c", 0, 0.6633, 0.25]], "relaxed_in": "r²SCAN", "starting_structure": "a calculated one from the Alexandria database"}, "ground_state": {"method": "r²SCAN", "program": "dft", "energy_above_hull_meV_per_atom": 24, "magnetic_order": "none"}, "notes_on_the_results": {"notes": ["The free electrons' plasma energy is 3.14 eV (2.3 along a, 1.2 along b and 4.8 along c). The plasmon is given for light polarised along c, where the crystal conducts best. That polarisation's ε₁ first rises through zero at 1.95 eV, but with an ε₂ of 5.5 that is too damped to count as a plasmon. The lowest zero that is sharp, or has little loss, is the plasmon at 11.38 eV.", "Up to 8 eV, the mean ε₂ of the transitions between bands has a local peak of 14 at 2.9 eV. For light polarised along c, the ε₂ of the transitions between bands is already over 1 at 0.3 eV, the lowest energy that is looked at, so no onset is given. A clear window, in which it stays under 1 just above the plasmon, is looked for only where the plasmon lies under 5 eV.", "At 633 nm, depending on the polarisation, it reflects 26% along a, 25% along b and 32% along c, a contrast of 7 points.", "Between 0.5 and 5 eV, a small sphere of it in water absorbs with its most prominent peak at 1.60 eV, where its cross-section for each volume is 22 μm² per μm³ and ε is −2.4 + 7.0i for the polarisation that absorbs most. By 5 eV that cross-section has risen further, to 65. The sphere's plasmon needs ε₁ near −3.5 and a small ε₂.", "From 3.19 eV to 5.32 eV, ε₁ is negative for one polarisation and positive for another, and that is the widest of several such stretches. But to count as hyperbolic it has to be larger in size than ε₂ in both, and no such range is 0.05 eV wide. Within that stretch it comes nearest at 4.42 eV, where ε is 3.8 + 8.5i along a, −4.1 + 9.4i along b and −4.0 + 8.9i along c."]}, "run_times": {"this_property": ["r²SCAN single point with independent-particle optics (10 atoms, 297 k-points, 96 empty bands): 28 min on 4 vCPUs (AMD EPYC)."]}}